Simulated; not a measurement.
{"series": "AlN with n Li on cation sites and 2n Ti on cation sites, in a cell of 48 formula units, stress-free", "what_changes": "the number n", "about": "These values are gathered from the members' own records, and the series may have further members that aren't given here. A pair of members is compared in the methods that have both. The methods disagree on it if two put it in opposite orders, each by more than any stated margin, and it's otherwise too close to tell if one is within that margin. Signs are counted likewise. A percentage is null where the mean size is within the margin. Agreement between methods doesn't show that they're right.", "quantities": [{"quantity": "the rock salt phase's energy over the wurtzite phase's, in meV per formula unit", "methods_and_checks": ["DFT, from structures that the learned potential PET-MAD proposed. Each semilocal functional has its own relaxations, and any other method is a single point on those of r²SCAN+rVV10. Rock salt's cations are always quasi-random. The nearest checks against measurements follow, for r²SCAN+rVV10. The dopant's share past which rock salt is lower than wurtzite, against where it first appears in films: 33% off on 4 values (mark 25%). This missed our marks. It's 49% against 35 to 40% in AlScN, 37% against 58% in ZnMgO, and 19% against 30% in AlCrN."], "members": [{"member": "n = 0 (Al48N48)", "r²SCAN+rVV10": 300.9, "r²SCAN": 342.2, "PBEsol": 208.7, "LDA": 194.0, "HSE06": 290.4, "RPA@r²SCAN": 313.4}, {"member": "n = 1 (Al45Ti2LiN48)", "r²SCAN+rVV10": 248.0, "r²SCAN": 289.9, "PBEsol": 159.0, "LDA": 141.8, "HSE06": 240.8}, {"member": "n = 2 (Al42Ti4Li2N48)", "r²SCAN+rVV10": 209.7, "r²SCAN": 252.1, "PBEsol": 123.6, "LDA": 104.3, "HSE06": 206.4}, {"member": "n = 4 (Al36Ti8Li4N48)", "r²SCAN+rVV10": 112.1, "r²SCAN": 155.6, "PBEsol": 33.5, "LDA": 9.1, "HSE06": 115.4}], "agreement": {"margin": 2.0, "all methods": {"on_each_member's_sign": {"agree": 4, "disagree": 0}, "on_each_pair's_order": {"agree": 6, "disagree": 0}}, "r²SCAN against r²SCAN+rVV10": {"on_each_member's_sign": {"agree": 4, "disagree": 0}, "on_each_pair's_order": {"agree": 6, "disagree": 0}, "mean_difference": 42.3, "mean_absolute_difference_as_percent_of_the_mean_size": 19.4, "mean_absolute_difference_in_changes_between_members_as_percent_of_their_mean_size": 1.2}, "PBEsol against r²SCAN+rVV10": {"on_each_member's_sign": {"agree": 4, "disagree": 0}, "on_each_pair's_order": {"agree": 6, "disagree": 0}, "mean_difference": -86.5, "mean_absolute_difference_as_percent_of_the_mean_size": 39.7, "mean_absolute_difference_in_changes_between_members_as_percent_of_their_mean_size": 7.2}, "LDA against r²SCAN+rVV10": {"on_each_member's_sign": {"agree": 4, "disagree": 0}, "on_each_pair's_order": {"agree": 6, "disagree": 0}, "mean_difference": -105.0, "mean_absolute_difference_as_percent_of_the_mean_size": 48.4, "mean_absolute_difference_in_changes_between_members_as_percent_of_their_mean_size": 2.1}, "HSE06 against r²SCAN+rVV10": {"on_each_member's_sign": {"agree": 4, "disagree": 0}, "on_each_pair's_order": {"agree": 6, "disagree": 0}, "mean_difference": -4.42, "mean_absolute_difference_as_percent_of_the_mean_size": 2.8, "mean_absolute_difference_in_changes_between_members_as_percent_of_their_mean_size": 7.5}}}, {"quantity": "the wurtzite phase's gap, in eV", "methods_and_checks": ["DFT, from structures that the learned potential PET-MAD proposed. Each semilocal functional has its own relaxations, and any other method is a single point on those of r²SCAN+rVV10. The gap counts a defect's level. The nearest checks against measurements follow. The HSE06 gap, against AlScN, AlBN, AlYN and ZnMgO films: 12% off on 13 values (mark 10%); the changes are 39% off; 7 of 8 go the right way. This missed our marks."], "members": [{"member": "n = 0 (Al48N48)", "r²SCAN+rVV10": 4.89, "r²SCAN": 4.9, "PBEsol": 4.11, "LDA": 4.42, "HSE06": 5.63, "G₀W₀@r²SCAN": 6.42}, {"member": "n = 1 (Al45Ti2LiN48)", "r²SCAN+rVV10": 2.63, "r²SCAN": 2.62, "PBEsol": 2.29, "LDA": 2.29, "HSE06": 3.71}, {"member": "n = 2 (Al42Ti4Li2N48)", "r²SCAN+rVV10": 2.41, "r²SCAN": 2.41, "PBEsol": 2.1, "LDA": 2.09, "HSE06": 3.43}, {"member": "n = 4 (Al36Ti8Li4N48)", "r²SCAN+rVV10": 1.29, "r²SCAN": 1.3, "PBEsol": 1.09, "LDA": 1.08, "HSE06": 2.08}], "agreement": {"margin": 0.03, "all methods": {"on_each_member's_sign": {"agree": 4, "disagree": 0}, "on_each_pair's_order": {"agree": 6, "disagree": 0}}, "r²SCAN against r²SCAN+rVV10": {"on_each_member's_sign": {"agree": 4, "disagree": 0}, "on_each_pair's_order": {"agree": 6, "disagree": 0}, "mean_difference": 0.0025, "mean_absolute_difference_as_percent_of_the_mean_size": 0.3, "mean_absolute_difference_in_changes_between_members_as_percent_of_their_mean_size": 0.6}, "PBEsol against r²SCAN+rVV10": {"on_each_member's_sign": {"agree": 4, "disagree": 0}, "on_each_pair's_order": {"agree": 6, "disagree": 0}, "mean_difference": -0.407, "mean_absolute_difference_as_percent_of_the_mean_size": 14.5, "mean_absolute_difference_in_changes_between_members_as_percent_of_their_mean_size": 16.1}, "LDA against r²SCAN+rVV10": {"on_each_member's_sign": {"agree": 4, "disagree": 0}, "on_each_pair's_order": {"agree": 6, "disagree": 0}, "mean_difference": -0.335, "mean_absolute_difference_as_percent_of_the_mean_size": 11.9, "mean_absolute_difference_in_changes_between_members_as_percent_of_their_mean_size": 7.3}, "HSE06 against r²SCAN+rVV10": {"on_each_member's_sign": {"agree": 4, "disagree": 0}, "on_each_pair's_order": {"agree": 6, "disagree": 0}, "mean_difference": 0.908, "mean_absolute_difference_as_percent_of_the_mean_size": 32.4, "mean_absolute_difference_in_changes_between_members_as_percent_of_their_mean_size": 11.3}}}, {"quantity": "the barrier to uniform reversal by the layered hexagonal structure, in meV per formula unit", "methods_and_checks": ["DFT, from structures that the learned potential PET-MAD proposed. Each semilocal functional has its own relaxations, and any other method is a single point on those of r²SCAN+rVV10. A barrier is its top over the starting state, so it leaves out the larger climb from any lower structure on the way. Barriers have no measured values. The nearest checks against measurements follow, for r²SCAN+rVV10. The steepest slope of a uniform reversal's energy against its polarisation, in stress-free cells, against alloy films' coercive fields: 4.0 times as large on 9 values (mark 50%). This missed our marks. In clamped AlScN it's 6 times. Films switch by nuclei and moving walls. That slope's relative changes, against those of coercive fields: the changes are 39% off; 12 of 14 go the right way. This met our marks."], "members": [{"member": "n = 0 (Al48N48)", "r²SCAN+rVV10": 226.2, "r²SCAN": 234.8, "PBEsol": 194.5, "LDA": 194.1, "HSE06": 223.6, "RPA@r²SCAN": 243.0}, {"member": "n = 1 (Al45Ti2LiN48)", "r²SCAN+rVV10": 177.1, "r²SCAN": 185.8, "PBEsol": 146.8, "LDA": 144.2, "HSE06": 175.1}, {"member": "n = 2 (Al42Ti4Li2N48)", "r²SCAN+rVV10": 150.6, "r²SCAN": 159.4, "PBEsol": 121.1, "LDA": 117.2, "HSE06": 149.5}, {"member": "n = 4 (Al36Ti8Li4N48)", "r²SCAN+rVV10": 90.1, "r²SCAN": 99.0, "PBEsol": 63.8, "LDA": 57.2, "HSE06": 90.7}], "agreement": {"margin": 2.0, "all methods": {"on_each_member's_sign": {"agree": 4, "disagree": 0}, "on_each_pair's_order": {"agree": 6, "disagree": 0}}, "r²SCAN against r²SCAN+rVV10": {"on_each_member's_sign": {"agree": 4, "disagree": 0}, "on_each_pair's_order": {"agree": 6, "disagree": 0}, "mean_difference": 8.75, "mean_absolute_difference_as_percent_of_the_mean_size": 5.4, "mean_absolute_difference_in_changes_between_members_as_percent_of_their_mean_size": 0.2}, "PBEsol against r²SCAN+rVV10": {"on_each_member's_sign": {"agree": 4, "disagree": 0}, "on_each_pair's_order": {"agree": 6, "disagree": 0}, "mean_difference": -29.4, "mean_absolute_difference_as_percent_of_the_mean_size": 18.3, "mean_absolute_difference_in_changes_between_members_as_percent_of_their_mean_size": 3.9}, "LDA against r²SCAN+rVV10": {"on_each_member's_sign": {"agree": 4, "disagree": 0}, "on_each_pair's_order": {"agree": 6, "disagree": 0}, "mean_difference": -32.8, "mean_absolute_difference_as_percent_of_the_mean_size": 20.4, "mean_absolute_difference_in_changes_between_members_as_percent_of_their_mean_size": 0.9}, "HSE06 against r²SCAN+rVV10": {"on_each_member's_sign": {"agree": 4, "disagree": 0}, "on_each_pair's_order": {"agree": 6, "disagree": 0}, "mean_difference": -1.27, "mean_absolute_difference_as_percent_of_the_mean_size": 1.0, "mean_absolute_difference_in_changes_between_members_as_percent_of_their_mean_size": 2.4}}}, {"quantity": "the barrier on the lowest free path found, in meV per formula unit", "methods_and_checks": ["DFT, from structures that the learned potential PET-MAD proposed. Each semilocal functional has its own relaxations, and any other method is a single point on those of r²SCAN+rVV10. A barrier is its top over the starting state, so it leaves out the larger climb from any lower structure on the way. On a free path the rows of atoms needn't reverse in step, so its barrier depends on the cell's size. The main method is r²SCAN+rVV10. The other methods have only the saddle that is highest in the main one. Barriers have no measured values. The nearest checks against measurements follow, for r²SCAN+rVV10. The steepest slope of a uniform reversal's energy against its polarisation, in stress-free cells, against alloy films' coercive fields: 4.0 times as large on 9 values (mark 50%). This missed our marks. In clamped AlScN it's 6 times. Films switch by nuclei and moving walls. That slope's relative changes, against those of coercive fields: the changes are 39% off; 12 of 14 go the right way. This met our marks."], "members": [{"member": "n = 0 (Al48N48)", "r²SCAN+rVV10": 95.0, "r²SCAN": 91.4, "PBEsol": 92.5, "LDA": 96.0, "HSE06": 92.0}, {"member": "n = 1 (Al45Ti2LiN48)", "r²SCAN+rVV10": 83.5, "r²SCAN": 80.1, "PBEsol": 81.1, "LDA": 84.4, "HSE06": 80.3}, {"member": "n = 2 (Al42Ti4Li2N48)", "r²SCAN+rVV10": 69.6, "r²SCAN": 66.2, "PBEsol": 67.5, "LDA": 70.4, "HSE06": 66.0}, {"member": "n = 4 (Al36Ti8Li4N48)", "r²SCAN+rVV10": 65.8, "r²SCAN": 62.8, "PBEsol": 63.5, "HSE06": 61.9}]}, {"quantity": "the polarisation that reverses by the layered hexagonal structure, in μC/cm²", "methods_and_checks": ["DFT, from structures that the learned potential PET-MAD proposed. Each semilocal functional has its own relaxations, and any other method is a single point on those of r²SCAN+rVV10. The nearest checks against measurements follow, for r²SCAN+rVV10. The polarisation, against the remanent one of AlScN, AlBN, AlYN, AlGdN, GaScN and ZnMgO films: 7% off on 15 values (mark 10%); the changes are 37% off; 6 of 6 go the right way. This met our marks."], "members": [{"member": "n = 0 (Al48N48)", "r²SCAN+rVV10": 135.0, "r²SCAN": 134.7, "PBEsol": 133.8, "LDA": 136.0}, {"member": "n = 1 (Al45Ti2LiN48)", "r²SCAN+rVV10": 132.8, "r²SCAN": 132.6, "PBEsol": 131.6, "LDA": 133.6}, {"member": "n = 2 (Al42Ti4Li2N48)", "r²SCAN+rVV10": 131.1, "r²SCAN": 130.9, "PBEsol": 129.8, "LDA": 131.8}, {"member": "n = 4 (Al36Ti8Li4N48)", "r²SCAN+rVV10": 128.6, "r²SCAN": 128.7, "PBEsol": 127.2, "LDA": 128.5}], "agreement": {"margin": 0.3, "all methods": {"on_each_member's_sign": {"agree": 4, "disagree": 0}, "on_each_pair's_order": {"agree": 6, "disagree": 0}}, "r²SCAN against r²SCAN+rVV10": {"on_each_member's_sign": {"agree": 4, "disagree": 0}, "on_each_pair's_order": {"agree": 6, "disagree": 0}, "mean_difference": -0.15, "mean_absolute_difference_as_percent_of_the_mean_size": 0.2, "mean_absolute_difference_in_changes_between_members_as_percent_of_their_mean_size": 5.7}, "PBEsol against r²SCAN+rVV10": {"on_each_member's_sign": {"agree": 4, "disagree": 0}, "on_each_pair's_order": {"agree": 6, "disagree": 0}, "mean_difference": -1.27, "mean_absolute_difference_as_percent_of_the_mean_size": 1.0, "mean_absolute_difference_in_changes_between_members_as_percent_of_their_mean_size": 3.3}, "LDA against r²SCAN+rVV10": {"on_each_member's_sign": {"agree": 4, "disagree": 0}, "on_each_pair's_order": {"agree": 6, "disagree": 0}, "mean_difference": 0.6, "mean_absolute_difference_as_percent_of_the_mean_size": 0.5, "mean_absolute_difference_in_changes_between_members_as_percent_of_their_mean_size": 16.3}}}]}